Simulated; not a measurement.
{"formula": "CaAuIn", "space_group": "P-62m", "property": "Mössbauer parameters", "of": {"nucleus": "197Au"}, "method": {"name": "r²SCAN", "program": "dft", "known_error": "Those of linear gold(I) were 11 to 38% too small, and those of square-planar gold(III) up to 1.9 mm/s off, most of all where the measured one is near zero."}, "notes": ["Spin–orbit coupling is left out, which can move the gradients at and beside Au and In. In our tests it moved some heavy elements' by next to nothing, and Bi's in Bi₂Se₃ by over half.", "The line was fitted to shifts from −1.47 to +2.45 mm/s, so one outside that range may be further off."], "caution": "Some of these results are doubtful; see the notes after them.", "values": {"sites": {"Au1": {"isomer_shift_mm_per_s": null, "quadrupole_splitting_mm_per_s": null}, "Au2": {"isomer_shift_mm_per_s": null, "quadrupole_splitting_mm_per_s": 3.54, "Vzz_1e21_V_per_m2": 33.4, "asymmetry": 0, "Vzz_axis": "along c"}}}, "structure": {"cell": {"a": 7.756, "c": 4.102}, "sites": [["Ca", "3f", 0.4057, 0, 0], ["Au", "1a", 0, 0, 0], ["Au", "2d", "1/3", "2/3", 0.5], ["In", "3g", 0.743, 0, 0.5]], "relaxed_in": "r²SCAN", "starting_structure": "a calculated one from the Open Quantum Materials Database"}, "ground_state": {"method": "r²SCAN", "program": "dft", "energy_above_hull_meV_per_atom": 10, "magnetic_order": "none"}, "notes_on_the_results": {"notes": ["The parameters are for atoms at rest. Velocities are for the γ ray of 77.3 keV. The splitting has the sign of eQVzz, for the ground level's tabulated quadrupole moment Q of +547 mb (Stone, IAEA, INDC(NDS)-0833, 2021). A site's number counts its element's sites in the structure's order.", "At Au1 the isomer shift comes out as +4.58 mm/s.", "At Au1 the quadrupole splitting comes out as 0.20 mm/s in size. That isn't given as a value, since a coarser mesh of k-points changes it by 0.13 mm/s.", "At Au2 the isomer shift comes out as +5.44 mm/s.", "By Löwdin's projections in the DFT code, Au2's d orbitals hold 9.67 electrons, and dxy + dx²−y² − (dxz + dyz)/2 − dz² is −0.02, with z along the axis of Vzz. These counts move charge from anions to cations, so they compare only between sites with like neighbours, and to about 0.03 electron. A positive imbalance makes Vzz more positive, but uneven p orbitals, which aren't counted, often outweigh it.", "The isomer shift is against a source in Pt, from the density at the nucleus by a straight line that is fitted to the measured shifts of 12 sites. It misses those by nearly a fifth of their range, so the shift isn't given as a value.", "The remaining notes are on the crystal's structure and ground state.", "The crystal lies 10 meV per atom above another structure of this formula, a measured one (COD 1510059) in space group Pnma."]}, "run_times": {"this_property": ["r²SCAN single point with electric field gradients (9 atoms, 2,420 k-points): 2.2 min on 4 vCPUs (Intel Xeon).", "r²SCAN single point with electric field gradients on a coarser k-mesh as a check (9 atoms, 1,024 k-points): 45 s on 4 vCPUs (Intel Xeon).", "r²SCAN single point (9 atoms, 637 k-points): 38 s on 4 vCPUs (AMD EPYC).", "Together these used 14 vCPU-minutes."]}}